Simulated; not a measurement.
{"formula": "CoIr3", "space_group": "P6_3/mmc", "property": "relaxed structure and formation energy", "method": {"name": "r²SCAN", "program": "dft", "known_error": "On magnetic metals in our tests, it missed measured formation enthalpies by 0.08 eV per atom and volumes by 2% on average. Its competing phases and elements may have used any of our builds. Put on one zero, their energies agreed within 0.13 meV per atom in nine of ten, but about one magnetic run in fifty ended in another state."}, "notes": ["A learned potential took the relaxation's first steps, and DFT finished it. No distortion of lower symmetry was looked for, except any that an order of spins or orbitals brings, so the crystal may be unstable against one.", "The values with spin–orbit coupling rest on a further run, with no atom moved and the spins started along c. All the others leave it out.", "The hull is built from a list of measured and predicted phases of these elements, in the same method. Most of those were relaxed by a learned potential and then loosely by DFT, which in a few left the potential's cell as it was.", "In our tests the cohesive energies of 22 transition metals missed by 0.4 eV per atom on average, and a compound carries its elements' errors in proportion.", "The states at the Fermi level are averaged over about 0.1 eV.", "The formation energy is relative to ferromagnetic fcc Co (lower in r²SCAN than its usual form) and fcc Ir.", "r²SCAN puts the magnetic metals Cr, Fe and Co too low in energy beside many of their compounds, so one that has been made can seem unstable, most of all where that element is among its competing phases. In our tests, the formation energies of CoSb, Co₂P, Zr₂Co, HfCo₂, FeGe, FeSi and Cr₃Si lay about 0.1 to 0.2 eV per atom above measured ones, but those of Pt's alloys with Cr or Fe (CrPt₃, FePt, FePt₃ and Fe₃Pt) lay about as far below.", "r²SCAN can give a metal moments that are too large, or that the real one lacks, and can choose the wrong order."], "structure": {"cell": {"a": 5.386, "c": 4.324}, "sites": [["Co", "2c", "1/3", "2/3", 0.25], ["Ir", "6h", 0.8311, 0.6622, 0.25]], "relaxed_in": "r²SCAN", "before_relaxation": {"source": "a calculated one from the Alexandria database", "space_group": "P6_3/mmc", "cell": {"a": 5.421, "c": 4.334}, "sites": [["Co", "2c", "1/3", "2/3", 0.25], ["Ir", "6h", 0.8304, 0.6608, 0.25]]}}, "values": {"formation_energy_eV_per_atom": 0.046, "energy_above_hull_meV_per_atom": 46, "cohesive_energy_eV_per_atom": 6.48, "band_gap_eV": 0.0, "states_at_fermi_level_per_eV_per_atom": 0.84, "unenhanced_sommerfeld_coefficient_mJ_per_K2_per_mol_of_atoms": 1.99, "density_g_per_cm3": 19.43, "volume_Å3_per_atom": 13.58, "magnetic_order": "ferromagnetic", "kind_of_order_is_decided_in_this_method": true, "net_moment_μB_per_formula_unit": 3.42, "formation_energy_with_spin_orbit_eV_per_atom": 0.041, "band_gap_with_spin_orbit_eV": 0.0, "states_at_fermi_level_with_spin_orbit_per_eV_per_atom": 0.9, "dimensions_of_bonding": 3, "is_polar": false, "nearest_neighbours_Å": {"Co–Ir": 2.65}, "neighbours": {"Co": "12 Ir (6 at 2.65 and 6 at 2.69 Å) [anticuboctahedron]", "Ir": "4 Co (2 at 2.65 and 2 at 2.69 Å) and 8 Ir (2 at 2.66, 4 at 2.68 and 2 at 2.73 Å) [anticuboctahedron]"}, "shortest_distances_of_other_pairs_Å": {"Co–Co": 3.79}, "lowest_mixture_of_other_formulas": [{"formula": "Ir", "share_of_atoms": 0.75}, {"formula": "Co", "share_of_atoms": 0.25}], "energy_above_that_mixture_meV_per_atom": 46}, "notes_on_the_results": {"notes": ["Another structure of this formula, one built by analogy with a form of NiIr₃, in space group I4/mmm, lies 43 meV per atom below the crystal. That structure has a formation energy of 0.003 eV per atom and 13.6 Å³ per atom, and is listed with 4 atoms in its primitive cell. On its own mesh of k-points, that structure's gap is zero in r²SCAN.", "The relaxed crystal is itself among the listed phases, one built by analogy with a form of MnIr₃."]}, "run_times": {"relaxation_and_ground_state": ["The learned potential PET-OMat, first guess at the structure, which DFT may not use (8 atoms): 7 s on 4 vCPUs (Intel Xeon).", "r²SCAN single point, 7 runs (8 atoms): from 10 s (392 k-points, light settings) to 38 s (972 k-points, spin-polarised) on 4 vCPUs (Intel Xeon), summing to 2.3 min.", "r²SCAN single point, 6 runs (spin-polarised): from 8 s to 22 s (both of those: 16 atoms, 192 k-points, light settings) on 16 vCPUs, summing to 83 s.", "r²SCAN relaxation, 4 runs (spin-polarised): from 7 s (8 atoms, 441 k-points, 6 steps) to 44 s (16 atoms, 432 k-points, 3 steps) on 16 vCPUs, summing to 81 s.", "r²SCAN single point with band energies (8 atoms, 972 k-points, bands at 166 k-points, spin-polarised): 8 s on 16 vCPUs (AMD EPYC).", "r²SCAN single point with density of states (8 atoms, 252 k-points, 2,016-point k-mesh for the density of states, spin-polarised): 14 s on 16 vCPUs (Intel Xeon).", "r²SCAN+SOC single point with density of states (8 atoms, 252 k-points, 2,016-point k-mesh for the density of states): 13 s on 16 vCPUs (AMD EPYC).", "Together these used 63 vCPU-minutes."]}}